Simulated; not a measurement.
{"formula": "SrMoSbO6", "space_group": "P-31c", "property": "altermagnetism and spin splitting", "method": {"name": "r²SCAN+U (U = 2.7 eV on Mo)", "program": "dft", "known_error": "Its classing of a given order agreed with a second analysis for all 137 antiferromagnets in our tests, so it is as sure as the calculated order and structure."}, "notes": ["These values belong to the calculated collinear order, which may well not be the real one, and another order would have others.", "The values leave out spin–orbit coupling.", "The remaining notes are on the crystal's structure and ground state.", "The gap in r²SCAN+U may be too narrow, but a U on Mo or W can also open a gap in a crystal that is really a metal.", "r²SCAN+U can choose the wrong magnetic order, or give one to a crystal that really has none.", "A U can give moments to a compound with one d electron that really has none, as it does the metal SrVO₃, and VO₂, whose ions really pair."], "structure": {"cell": {"a": 5.324, "c": 10.585}, "sites": [["Sr", "2b", 0, 0, 0], ["Mo", "2c", "1/3", "2/3", 0.25], ["Sb", "2d", "2/3", "1/3", 0.25], ["O", "12i", 0.0013, 0.3878, 0.1464]], "relaxed_in": "r²SCAN+U (U = 2.7 eV on Mo)", "starting_structure": "a calculated one from the Alexandria database"}, "values": {"is_altermagnet": false, "largest_spin_moment_within_a_sphere_μB": 0.56}, "ground_state": {"method": "r²SCAN+U", "program": "dft", "energy_above_hull_meV_per_atom": 89, "magnetic_order": "antiferromagnetic"}, "notes_on_the_results": {"notes": ["In the calculated order, spins are opposed in 2/3 of the Mo–Mo pairs at 5.32 Å and in 1/3 at 6.12 Å. The real crystal's pattern can be another.", "It isn't an altermagnet, since a translation takes one spin's atoms to the other's, which makes the two spins' bands the same at every k-point. None of the orders that were searched is one."]}}